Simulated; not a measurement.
{"formula": "Nb7Ni6", "space_group": "R-3m", "property": "relaxed structure and formation energy", "method": {"name": "r²SCAN", "program": "dft", "known_error": "On magnetic metals in our tests, it missed measured formation enthalpies by 0.08 eV per atom and volumes by 2% on average."}, "notes": ["A learned potential took the relaxation's first steps, and DFT finished it. No distortion of lower symmetry was looked for, except any that an order of spins or orbitals brings, so the crystal may be unstable against one.", "The hull is built from a list of measured and predicted phases of these elements, in the same method. Most of those were relaxed by a learned potential and then loosely by DFT, which in a few left the potential's cell as it was.", "In our tests the cohesive energies of 22 transition metals missed by 0.4 eV per atom on average, and a compound carries its elements' errors in proportion.", "The states at the Fermi level are averaged over about 0.1 eV.", "A label such as Nb1 counts that element's sites, in the structure's order.", "The formation energy is relative to bcc Nb and ferromagnetic fcc Ni.", "Our list of phases has no other structure of this formula, so none was compared."], "caution": "Some of these results are doubtful; see the notes after them.", "structure": {"cell": {"a": 4.903, "c": 26.81}, "sites": [["Nb", "3a", 0, 0, 0], ["Nb", "6c", 0, 0, 0.1642], ["Nb", "6c", 0, 0, 0.3468], ["Nb", "6c", 0, 0, 0.4513], ["Ni", "18h", 0.1637, 0.8363, 0.745]], "relaxed_in": "r²SCAN", "before_relaxation": {"source": "a calculated one from the Materials Project", "space_group": "R-3m", "cell": {"a": 4.944, "c": 26.945}, "sites": [["Nb", "3a", 0, 0, 0], ["Nb", "6c", 0, 0, 0.1648], ["Nb", "6c", 0, 0, 0.3462], ["Nb", "6c", 0, 0, 0.4514], ["Ni", "18h", 0.1645, 0.8355, 0.7453]]}}, "values": {"formation_energy_eV_per_atom": -0.21, "energy_above_hull_meV_per_atom": 0, "cohesive_energy_eV_per_atom": 5.82, "band_gap_eV": 0.0, "states_at_fermi_level_per_eV_per_atom": 0.98, "unenhanced_sommerfeld_coefficient_mJ_per_K2_per_mol_of_atoms": 2.3, "density_g_per_cm3": 8.95, "volume_Å3_per_atom": 14.31, "magnetic_order": "ferromagnetic", "kind_of_order_is_decided_in_this_method": false, "net_moment_μB_per_formula_unit": 1.11, "dimensions_of_bonding": 3, "is_polar": false, "nearest_neighbours_Å": {"Ni–Ni": 2.41, "Nb–Ni": 2.55, "Nb–Nb": 2.61}, "neighbours": {"Nb1": "6 Ni at 2.55 Å and 6 Nb at 2.85 Å [icosahedron]", "Nb2": "6 Ni (3 at 2.71 and 3 at 2.80 Å) and 9 Nb (3 at 2.83, 3 at 3.09 and 3 at 3.15 Å)", "Nb3": "7 Nb (1 at 2.80, 3 at 2.85 and 3 at 2.92 Å) and 9 Ni (3 at 2.83 and 6 at 3.01 Å)", "Nb4": "8 Nb at 2.61 to 3.15 Å and 6 Ni at 2.67 Å", "Ni": "4 Ni (2 at 2.41 and 2 at 2.50 Å) and 8 Nb at 2.55 to 3.01 Å [icosahedron]"}, "lowest_mixture_of_other_formulas": [{"formula": "Nb2Ni", "space_group": "I4/mcm", "share_of_atoms": 0.692, "formation_energy_eV_per_atom": -0.169, "structure_is_by_analogy": true}, {"formula": "NbNi3", "space_group": "Pmmn", "share_of_atoms": 0.308, "formation_energy_eV_per_atom": -0.281, "structure_is_from": "the Materials Project"}], "energy_above_that_mixture_meV_per_atom": -6}, "notes_on_the_results": {"notes": ["Another state ties with parallel spins, which are shown by convention.", "The relaxed crystal is itself among the listed phases, one from the Materials Project, and the Materials Project or the COD lists a sample in its space group.", "The magnetic order is undecided, since the lowest states are too close to rank with confidence. DFT often gives a metal weak moments that the real one lacks, so this one's may not be real."]}, "run_times": {"relaxation_and_ground_state": ["r²SCAN single point, 15 runs (13 atoms): from 22 s (256 k-points, light settings) to 6.7 min (256 k-points, spin-polarised, light settings) on 4 vCPUs, summing to 26 min.", "r²SCAN single point, 17 runs (spin-polarised): from 58 s (13 atoms, 500 k-points) to 6.8 min (13 atoms, 256 k-points, light settings) on 16 vCPUs, summing to 47 min.", "r²SCAN relaxation, 2 runs (13 atoms, 256 k-points, spin-polarised, 6 steps): 3.1 to 4.3 min each on 16 vCPUs (AMD EPYC).", "r²SCAN single point with band energies (13 atoms, 512 k-points, bands at 150 k-points, spin-polarised): 1.8 min on 16 vCPUs (AMD EPYC).", "Together these used 17 vCPU-hours."]}}